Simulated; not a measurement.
{"formula": "Cs2SO4", "space_group": "Pnma", "property": "the optical frequencies, with the atoms that move in each", "method": {"name": "lattice dynamics at Γ, starting from the crystal as relaxed in r²SCAN", "program": "our DFT code", "run_in": "r²SCAN", "as_run": ["Our DFT code calculated the vibrations at Γ by perturbation theory in r²SCAN, for the relaxed crystal."], "in_general": "The harmonic frequencies at the zone centre of the primitive cell are calculated in the ground state's own method and magnetic order, for a metal or an insulator. They leave out the longitudinal shift, anharmonicity and the rest of the zone, so they can't show that a crystal is stable. Against 15 or more crystals' measurements, r²SCAN's and HSE06's highest frequency was typically 2 or 3% off, more if soft. Our DFT code gives the force constants, or VASP the forces on displaced atoms, from which our own scripts take them. The scripts impose the crystal's symmetry and the acoustic sum rule, and find the modes."}, "notes": ["Our DFT code calculated the vibrations at Γ by perturbation theory in r²SCAN, for the relaxed crystal."], "values": {"lowest_optical_vibration_at_Γ_in_cm⁻¹": 39, "highest_vibration_at_Γ_without_the_longitudinal_shift_in_cm⁻¹": 1134}, "structure": {"cell": {"a": 8.279, "b": 6.259, "c": 10.961}, "sites": [["Cs", "4c", 0.0122, 0.25, 0.1983], ["Cs", "4c", 0.3263, 0.25, 0.9086], ["S", "4c", 0.2588, 0.25, 0.5828], ["O", "4c", 0.2027, 0.25, 0.4537], ["O", "4c", 0.4376, 0.25, 0.5881], ["O", "8d", 0.1949, 0.0561, 0.6449]], "relaxed_in": "r²SCAN", "starting_structure": "a measured one from the Crystallography Open Database"}, "notes_on_the_results": {"notes": ["Optical vibrations at Γ in cm⁻¹, each with the element that has the largest share of its kinetic energy: 39 (80% Cs), 43 (87% Cs), 48 (77% Cs), 49 (94% Cs), 50 (99% Cs), 50 (90% Cs), 54 (94% Cs), 56 (79% Cs), 57 (99% Cs), 57 (98% Cs), 57 (98% Cs), 58 (77% Cs), 60 (87% Cs), 62 (99% Cs), 63 (95% Cs), 67 (93% Cs), 69 (93% Cs), 70 (96% Cs), 71 (88% Cs), 80 (84% Cs), 83 (88% Cs), 84 (73% O), 86 (73% O), 97 (62% O), 98 (72% O), 99 (72% O), 102 (63% O), 102 (78% O), 104 (59% O), 106 (49% O), 107 (59% O), 110 (92% O), 110 (93% O), 110 (85% O), 111 (96% O), 116 (91% O), 118 (62% O), 118 (77% O), 119 (73% O), 119 (82% O), 122 (81% O), 124 (85% O), 126 (69% O), 127 (88% O), 136 (66% O), 435 (100% O), 437 (100% O), 438 (100% O), 440 (100% O), 441 (100% O), 441 (100% O), 442 (100% O), 443 (100% O), 597 (78% O), 598 (78% O), 600 (79% O), 600 (78% O), 601 (78% O), 601 (78% O), 602 (78% O), 602 (78% O), 604 (78% O), 605 (80% O), 606 (79% O), 612 (80% O), 964 (100% O), 964 (100% O), 964 (100% O), 964 (100% O), 1078 (54% O), 1084 (54% O), 1085 (55% O), 1085 (54% O), 1086 (54% O), 1087 (54% O), 1088 (54% O), 1100 (55% O), 1112 (55% O), 1116 (54% O), 1132 (54% O), 1134 (54% O). In a polar crystal these are the transverse frequencies.", "Each element's frequency in cm⁻¹, if one of its atoms moved in every primitive cell, all in step, with the other atoms held, as a root mean square over sites and directions: Cs 66, S 795 and O 591. The root mean square of all the frequencies at Γ, with the three acoustic ones as zero, is 540 cm⁻¹."]}, "run_times": {"this_calculation": ["Our DFT code, r²SCAN DFPT Γ-point phonons with their ground state (28 atoms, 24 k-points): 9.2 min on 16 vCPUs (Intel Xeon)."]}}